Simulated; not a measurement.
{"property": "segregation of a dopant, solute or vacancy to a planar fault", "host": "Cu", "host_structure": "fcc", "fault": "extrinsic stacking fault on (1 1 1)", "guest": "Ta on a site of Cu", "series": ["Guests on sites of Cu at the extrinsic stacking fault on (1 1 1) in fcc Cu"], "definition": "A segregation energy is that of the cell with the guest at a site, less that with it at the reference, 12.4 Å from the fault's middle. A negative one means that the fault binds the guest.", "method": "r²SCAN, with plane waves and PAW, in a fixed periodic cell of 156 sites, in which the faults lie 27 Å apart and the guest 8.8 Å from its images. The learned potential PET-MAD, which knows no charge, relaxed 15 starts, with the guest or its neighbours pushed off each site. r²SCAN relaxed every atom, from each ideal site, keeping each start's symmetry. The plane waves faded out smoothly about a cutoff of 450 eV, with Gaussian smearing of 0.2 eV, and energies are taken to zero width. It was relaxed on 4×4×1 k-points, and its energy is on 7×7×2. The DFT code's search for lower electronic states ran on each final structure, on the coarser mesh, and included magnetic ones. PBEsol and RPBE repeated the main sites as single points on r²SCAN's structures, at 360 and 360 eV. The structures were scaled by 0.997 for PBEsol and 1.027 for RPBE, which brings the pure host to that functional's own volume. There is no spin–orbit coupling, and no vibration or temperature. Neighbours are listed out to 3.08 Å, or to 1.22 times the nearest one's distance if that is more.", "known_errors": "No segregation energy has been checked directly. The changes that they imply in an intrinsic fault's energy missed their check against four measured alloys of Cu and Ag, with 5 to 10% of solute: all fell, as measured, but the median error was 75% (8 mJ/m²), and the three of Cu fell too far. Wider or longer cells, or denser k-meshes, moved the energies of ten substitutional solutes in nonmagnetic elemental metals by 0.005 eV (5%) on average, and at most by 0.02. Larger cells weren't tried in compounds. A search with three times the starts and no symmetry changed one of 13 cases drawn at random, none of them an interstitial, by over 0.01 eV. That was Ni in TiN, by 0.06, which can leave its site in several directions. A metal's expansion is an estimate, corrected by the finer mesh's stress and a guessed stiffness, and can differ by 0.05 Å from its relaxed structure's.", "segregation_energy_on_the_site_nearest_the_fault's_middle_eV": {"r2SCAN": -0.04, "PBEsol": -0.038, "RPBE": -0.028}, "agreement": "The methods agree on the sign. They span 0.012, or 34% of their mean size.", "sites": [{"height_ang": 0.0, "segregation_energy_eV": {"r2SCAN": -0.04, "PBEsol": -0.038, "RPBE": -0.028}, "r2SCAN": {"without_the_guest": {"stacking": "cubic", "neighbours_ang": "12 Cu at 2.529", "bader_charge_e": 0.0}, "neighbours_ang": "6 Cu at 2.581, 6 Cu at 2.597", "move_off_the_site_ang": 0.0, "bader_charge_e": 1.18, "segregation_on_the_coarser_mesh_eV": -0.004}}, {"height_ang": -2.07, "segregation_energy_eV": {"r2SCAN": 0.029, "PBEsol": 0.023, "RPBE": 0.028}, "r2SCAN": {"without_the_guest": {"stacking": "hexagonal", "neighbours_ang": "12 Cu at 2.530", "bader_charge_e": 0.0}, "neighbours_ang": "6 Cu at 2.581, 6 Cu at 2.603", "move_off_the_site_ang": 0.0, "bader_charge_e": 1.19, "segregation_on_the_coarser_mesh_eV": 0.073}}, {"height_ang": -4.14, "segregation_energy_eV": {"r2SCAN": -0.029}, "r2SCAN": {"without_the_guest": {"stacking": "cubic", "neighbours_ang": "9 Cu at 2.528, 3 Cu at 2.532", "bader_charge_e": 0.0}, "neighbours_ang": "6 Cu at 2.581, 3 Cu at 2.592, 3 Cu at 2.600", "move_off_the_site_ang": 0.01, "bader_charge_e": 1.18, "segregation_on_the_coarser_mesh_eV": -0.013}}, {"height_ang": -10.33, "segregation_energy_eV": {"r2SCAN": -0.002}, "r2SCAN": {"without_the_guest": {"stacking": "cubic", "neighbours_ang": "12 Cu at 2.528", "bader_charge_e": 0.0}, "neighbours_ang": "6 Cu at 2.581, 6 Cu at 2.595", "move_off_the_site_ang": 0.0, "bader_charge_e": 1.18, "segregation_on_the_coarser_mesh_eV": -0.005}}, {"height_ang": -12.39, "role": "the reference", "stands_at_eV": 0.0, "r2SCAN": {"without_the_guest": {"stacking": "cubic", "neighbours_ang": "12 Cu at 2.528", "bader_charge_e": 0.0}, "neighbours_ang": "6 Cu at 2.581, 6 Cu at 2.596", "move_off_the_site_ang": 0.0, "bader_charge_e": 1.18}}], "change_in_the_fault's_energy_for_each_percent_of_those_sites_mJ_per_m2": {"about": "It's an estimate for dilute guests spread at random, with no segregation. One part sums the energies on the 5 atomic planes of Cu nearest the fault, and is uncertain by about 0.7, from the reference alone. The other is from the fault's own stress, as each per cent changes the lattice by +0.231%, taken as alike along all axes.", "r2SCAN": -0.4, "its_parts": {"from_the_sites": -1.1, "from_the_lattice": 0.7}}, "relaxation_volume_at_the_reference_from_the_cell's_pressure_r2SCAN_ang3": 7.9, "clean_fault_r2SCAN": {"energy_mJ_per_m2": 52.7, "expansion_along_the_normal_ang": 0.01, "volume_for_each_site_ang3": 11.43}, "perfect_crystal_r2SCAN": {"space_group": "Fm-3m (225)", "unstrained_cell_to_which_the_indices_refer": {"a_ang": 3.576, "b_ang": 3.576, "c_ang": 3.576, "alpha": 90.0, "beta": 90.0, "gamma": 90.0}, "bulk_modulus_at_fixed_shape_and_sites_GPa": 162}, "structures_r2SCAN": {"about": "The atoms are those nearest the guest, in Å from it, with z along the fault's normal.", "cell_ang": [[7.585, -4.379, 0.0], [0.0, 8.759, 0.0], [0.0, 0.0, 26.848]], "at_a_height_of_0.0_ang": ["Ta 0.000 0.000 0.000", "Cu 1.291 2.235 0.000", "Cu 2.581 0.000 0.000", "Cu -1.291 -2.235 0.000", "Cu 1.291 -2.235 0.000", "Cu -2.581 0.000 0.000", "Cu -1.291 2.235 0.000", "Cu -1.295 -0.748 -2.122", "Cu 0.000 1.496 -2.122", "Cu -1.295 0.748 2.122", "Cu 1.295 -0.748 -2.122", "Cu 0.000 -1.496 2.122", "Cu 1.295 0.748 2.122", "Cu -2.517 -1.453 2.079", "Cu 2.517 1.453 -2.079", "Cu 2.517 -1.453 2.079", "Cu 0.000 -2.907 -2.079", "Cu 0.000 2.907 2.079", "Cu -2.517 1.453 -2.079", "Cu 0.000 0.000 -4.158", "Cu 0.000 0.000 4.158", "Cu 3.793 2.190 0.000", "Cu 0.000 4.379 0.000", "Cu 3.793 -2.190 0.000", "Cu -1.264 3.665 -2.080", "Cu -2.542 2.927 2.080", "Cu 2.542 -2.927 -2.080", "Cu 1.264 -3.665 2.080"], "at_the_reference": ["Ta 0.000 0.000 0.000", "Cu 1.290 2.235 0.000", "Cu 2.581 0.000 0.000", "Cu -1.290 -2.235 0.000", "Cu 1.290 -2.235 0.000", "Cu -2.581 0.000 0.000", "Cu -1.290 2.235 0.000", "Cu 1.293 0.747 -2.123", "Cu -1.293 -0.747 2.124", "Cu 1.293 -0.747 2.124", "Cu 0.000 -1.493 -2.123", "Cu 0.000 1.493 2.124", "Cu -1.293 0.747 -2.123", "Cu 2.518 1.454 2.072", "Cu -2.518 -1.454 -2.072", "Cu 0.000 -2.908 2.072", "Cu 2.518 -1.454 -2.072", "Cu -2.518 1.454 2.072", "Cu 0.000 2.908 -2.072", "Cu 3.792 2.190 0.000", "Cu 0.000 -4.379 0.000", "Cu -3.792 2.190 0.000", "Cu 2.543 -2.927 2.080", "Cu 1.263 -3.666 -2.080", "Cu -1.263 3.666 2.080", "Cu -2.543 2.927 -2.080", "Cu 1.264 0.730 4.160", "Cu -1.264 -0.730 -4.161", "Cu 0.000 -1.460 4.160", "Cu 1.264 -0.730 -4.161"]}, "run_times": ["r²SCAN relaxation of the perfect crystal, in the DFT code (1 atoms): 12 s on 8 vCPUs (AMD EPYC).", "r²SCAN relaxation of a fault, with single points of it and of the perfect crystal, in the DFT code (13 atoms): 270 s on 16 vCPUs (AMD EPYC).", "a search of a guest's sites and forms on the learned potential PET-MAD (156 atoms): 71 s on 16 vCPUs (AMD EPYC).", "r²SCAN runs of the wide cell without a guest, in the DFT code, 2 runs (156 atoms): 66 to 492 s each on 16 vCPUs (AMD EPYC, Intel Xeon).", "r²SCAN relaxation and single point of a guest at one site, in the DFT code, 5 runs (156 atoms): 1,209 to 3,033 s each on 16 vCPUs (AMD EPYC, AMD EPYC 9755, Intel Xeon).", "PBEsol search for the perfect crystal's volume, in the DFT code (1 atoms): 4 s on 8 vCPUs (AMD EPYC).", "PBEsol single points on r²SCAN's structures, in the DFT code, 3 runs (156 atoms): 682 to 1,745 s each on 16 vCPUs (AMD EPYC 9755, Intel Xeon).", "RPBE search for the perfect crystal's volume, in the DFT code (1 atoms): 6 s on 8 vCPUs (AMD EPYC).", "RPBE single points on r²SCAN's structures, in the DFT code, 3 runs (156 atoms): 503 to 916 s each on 16 vCPUs (AMD EPYC, AMD EPYC 9755, Intel Xeon)."]}